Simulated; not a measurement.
{"formula": "Cs2NaFeCl6", "space_group": "Fm-3m", "property": "the gap and the moments in HISS, a hybrid with two range separations", "method": {"name": "a middle-range hybrid, starting from the crystal as relaxed in r²SCAN+U+rVV10 (U = 2.5 eV on Fe)", "program": "dft", "run_in": "HISS", "in_general": "HISS has exact exchange only at middle range (Lucero et al., 2012). Spin–orbit coupling and zero-point motion are left out. Allowing for those, in our tests it usually beat HSE06 in main-group semiconductors above 1.5 eV (tetrahedral ones mostly within 0.3), copper and silver halides, and wide-gap ionic crystals, though there it stays too narrow. Narrower gaps were too wide, and transition-metal oxides' by up to 3 eV. The DFT code gives the levels and the moments, and our own scripts find the band edges among them.", "caveats": ["The authors of HISS fitted its three parameters partly to the band gaps of a small set of solids, and this crystal may have been among them."]}, "values": {"band_gap_by_HISS_in_eV": 3.89, "excess_of_the_least_direct_gap_over_the_band_gap_by_HISS_in_eV": 0}, "structure": {"cell": {"a": 10.265}, "sites": [["Cs", "8c", 0.25, 0.25, 0.25], ["Na", "4a", 0, 0, 0], ["Fe", "4b", 0.5, 0.5, 0.5], ["Cl", "24e", 0.2664, 0, 0]], "relaxed_in": "r²SCAN+U+rVV10 (U = 2.5 eV on Fe)", "starting_structure": "a measured one from the Crystallography Open Database"}, "notes_on_the_results": {"notes": ["The DFT code calculated the crystal as relaxed in r²SCAN+U+rVV10, with no atom moved and in its magnetic order, in HISS, which has exact exchange only at middle range, on PBE: at most 36%, where two electrons are 0.8 Å apart, and none where they meet or are far apart.", "Band gap (HISS): 3.89 eV, direct. That is in the zone of the magnetic cell, which is twice as large as the crystal's primitive cell and folds its bands. r²SCAN+U+rVV10's own gap is 2.33 eV, and direct.", "Moments in HISS: Fe 4.20 (4.09 before) μB, with a net moment of 0.00 μB per formula unit."]}, "run_times": {"this_calculation": ["HISS single point with band energies (20 atoms, 18 k-points, bands at 5 k-points, spin-polarised): 6.0 min on 16 vCPUs (Intel Xeon)."]}}